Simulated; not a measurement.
{"formula": "BaCuSeF", "space_group": "P4/nmm", "property": "point defect", "of": {"defect": "F on Se's site"}, "method": {"name": "HSE06 supercell at one k-point, with the atoms held where r²SCAN left them after a search in PBEsol, and corrected for its size", "program": "VASP 6.6.1, with our DFT code for the band gap and the permittivities, and pydefect 0.10.1 for the correction", "known_error": "This sort of defect wasn't checked systematically, but donors' levels deeper than 0.1 eV were 0.3 eV from measured ones on average, and anion vacancies' 0.5 eV."}, "notes": ["Charges from +1 to −1 were calculated, in a supercell of 64 atoms whose images lie 11.9 Å apart. There, at one mean-value k-point, away from Γ, VASP relaxed ten defect structures with PBEsol, and then, with r²SCAN, the best at each charge that the defect held. A relaxation stops, often at its first step in the second functional, once it is predicted to gain under 4 meV more in the first or 8 meV in the second, and that gain is counted. One that runs out of steps may have up to 50 meV left. The size correction (after Kumagai and Oba) uses a static permittivity of 12.3 to 13.3 by axis.", "Only the nearest neighbours are listed, so longer bonds may be left out.", "The remaining notes are on the crystal's structure and ground state.", "r²SCAN puts Cu's and Ag's filled d levels too high, so such a compound's gap is typically 0.6 to 1.1 eV too narrow, and can close."], "caution": "Some of these results are doubtful; see the notes after them.", "values": {"host_band_gap_eV": 2.55, "stable_charges": null, "transition_levels": [{"charges": "+1/-1", "above_valence_band_eV": null, "below_conduction_band_eV": null}]}, "structure": {"origin_choice": 2, "cell": {"a": 4.221, "c": 9.17}, "sites": [["Ba", "2c", 0.25, 0.25, 0.3288], ["Cu", "2a", 0.75, 0.25, 0], ["Se", "2c", 0.25, 0.25, 0.8483], ["F", "2b", 0.75, 0.25, 0.5]], "relaxed_in": "r²SCAN", "starting_structure": "a calculated one from the Materials Project"}, "ground_state": {"method": "r²SCAN", "program": "our DFT code", "energy_above_hull_meV_per_atom": 0, "magnetic_order": "none"}, "notes_on_the_results": {"notes": ["VASP then ran HSE06 on two of the defect's structures and on the perfect cell, with the atoms held. Those are the states that were stable in r²SCAN or might become so, and the hybrid hasn't tested any other charge. The valence-band top is the perfect cell's highest level, moved by r²SCAN's step from its k-point to the true top, and the gap of 2.5 eV is HSE06's by our DFT code.", "As the Fermi level rises through the gap, the defect's charge seems to go from +1 to −1. (+1/−1) isn't settled: at a charge of 0, the search for a trapped hole found only one that has at most a quarter of its orbital on any one atom, and whose depth this method can't give. Whatever that state's energy, the charges +1 and −1 cross 1.21 eV above the valence-band top and 1.34 eV below the conduction-band bottom, so the acceptor level is at least that deep. The charge of +1 may not be stable at all, since the state at a charge of 0 may lie lower.", "Counting from the valence-band top, the study from r²SCAN's energies, in the same gap, has (+1/−1) unsettled at 1.09 eV.", "At a charge of +1, it has 4 Ba at 2.80 to 3.04 Å and 4 F at 2.98 to 3.09 Å, where Se had 4 Cu at 2.53 Å and 4 Ba at 3.40 Å (of which 4 Cu are now 3.67 to 3.83 Å away), and lies 1.0 Å off the site. At a charge of −1, it has 4 F at 2.74 Å and 5 Ba at 2.83 to 2.98 Å, where Se had 4 Cu at 2.53 Å and 4 Ba at 3.40 Å (of which 4 Cu are now 3.42 to 3.70 Å away), and lies 1.7 Å off the site, and 2 Cu atoms have moved 0.9 Å towards the defect's site.", "HSE06 often makes so wide a gap too narrow, by a few tenths of an eV or, in the widest, by over 2 eV, so levels may lie further from one edge or both than is given, and one just inside the true gap may be missed."]}, "run_times": {"this_property": ["Our DFT code, r²SCAN single point (8 atoms, 64 k-points): 8 s on 4 vCPUs (AMD EPYC).", "Our DFT code, HSE06 single point (8 atoms, 64 k-points): 27 s on 16 vCPUs (AMD EPYC).", "Our DFT code, r²SCAN single point with band energies (8 atoms, 128 k-points, bands at 4 k-points): 11 s on 4 vCPUs (AMD EPYC).", "Our DFT code, r²SCAN DFPT Γ-point phonons, permittivity and Born charges with their ground state (8 atoms, 100 k-points, further k-points of its own for the field's response): 45 s on 16 vCPUs (AMD EPYC).", "pydefect, finite-size charge corrections, 15 runs: 2 to 4 s each on 4 vCPUs, summing to 40 s.", "Its runs, timed or not, include those on the perfect crystal, and the semilocal search for the defect's structures."]}}